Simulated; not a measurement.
{"formula": "SrV2(P2O7)2", "space_group": "P-1", "property": "vacancy", "of": {"defect": "Sr vacancy", "charge": 0}, "method": {"name": "r²SCAN+U (U = 1 eV on V) supercell, relaxed in a fixed cell", "program": "dft", "known_error": ""}, "notes": ["It is in a ferromagnetic supercell of 84 atoms that repeats every 10.2 Å.", "In the compound the chemical potential of Sr is at most its element's, and wherever it is lower, the vacancy costs less by as much.", "Only the neutral defect was calculated, though in a crystal with a gap a charged one may cost less.", "The remaining notes are on the crystal's structure and ground state.", "In our tests on oxides, the gap in r²SCAN with a U missed measured ones by 0.5 eV on average, and was about as often too wide as too narrow.", "r²SCAN+U can choose the wrong magnetic order, or give one to a crystal that really has none."], "caution": "The crystal's structure or ground state is in some doubt; see the notes after the results.", "values": {"formation_energy_with_its_atom_put_in_its_element_eV": 7.65, "element_as": "fcc Sr (space group Fm-3m, ferromagnetic in r²SCAN, unlike the real metal; the moments lower that metal by about 8 meV per Sr atom)", "change_of_net_moment_muB": -2.0}, "structure": {"cell": {"a": 4.815, "b": 7.141, "c": 7.882, "alpha": 89.67, "beta": 87.43, "gamma": 73.3}, "sites": [["Sr", "1a", 0, 0, 0], ["V", "1b", 0, 0, 0.5], ["V", "1e", 0.5, 0.5, 0], ["P", "2i", 0.0283, 0.384, 0.2472], ["P", "2i", 0.382, 0.2266, 0.7039], ["O", "2i", 0.085, 0.2012, 0.3507], ["O", "2i", 0.1202, 0.6482, 0.9152], ["O", "2i", 0.1773, 0.0977, 0.7096], ["O", "2i", 0.1976, 0.4432, 0.6507], ["O", "2i", 0.301, 0.4426, 0.2073], ["O", "2i", 0.3824, 0.8276, 0.4332], ["O", "2i", 0.4884, 0.237, 0.8841]], "relaxed_in": "r²SCAN+U (U = 1 eV on V)", "starting_structure": "a calculated one from the Materials Project"}, "ground_state": {"method": "r²SCAN+U", "program": "dft", "energy_above_hull_meV_per_atom": 0, "magnetic_order": "ferromagnetic", "kind_of_order_is_decided_in_this_method": false}, "notes_on_the_results": {"notes": ["Relaxing moves the nearest atoms: 6 O by between 0.04 Å inwards and 0.17 Å outwards.", "The crystal's gap in r²SCAN+U is 1.57 eV, and the vacancy leaves 4.0 empty states in it, about 0.4 eV above the valence band. Further empty levels lie down to about 0.2 eV under the conduction band.", "If Sr's charge in the crystal is +2, as was assumed, its vacancy leaves two holes. A U can hold them on single atoms, so relaxations were started with them on chosen atoms, and with none chosen. In the lowest, they go mainly to 2 V at 3.9 Å from the empty site. The moment within those atoms' spheres is 0.9 μB, against 1.5 in the crystal. Every start ended in that state. No start put a lone hole on a single anion. Other placements may be lower.", "A learned potential (PET-OMat) gave DFT its first guess, and found no other low minimum by pushing the atoms around this vacancy. Two further starting structures for DFT had a new bond between two of the vacancy's anions. Those gave no clearly lower form.", "The remaining notes are on the crystal's structure and ground state.", "The magnetic order is undecided, since the lowest states are too close to rank with confidence.", "The gap depends on the order: in r²SCAN+U and on the same k-points, another state, with opposed spins and no net moment, has a gap that is 0.07 eV wider."]}, "run_times": {"this_property": ["The learned potential PET-OMat, relaxations of a supercell with a vacancy (83 atoms, 1 defect position): 92 s on 16 vCPUs (Intel Xeon).", "r²SCAN+U relaxation in a fixed cell, 10 runs (8 k-points, spin-polarised): from 1.9 min (84 atoms, 7 steps) to 8.3 min (83 atoms, 17 steps) on 16 vCPUs, summing to 43 min.", "r²SCAN+U single point, 3 runs (spin-polarised): from 9 s (21 atoms, 32 k-points) to 83 s (83 atoms, 18 k-points) on 16 vCPUs (AMD EPYC), summing to 1.8 min.", "Together these used 12 vCPU-hours.", "Its runs, timed or not, include those on the perfect crystal, but not any shared ones behind its element's energy."]}}